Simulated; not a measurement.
{"reaction": "[Si(C₂H₄NO₂)(OH)₃] + C₂H₅NO₂ ⇌ [Si(C₂H₄NO₂)₂(OH)₂] + H₂O", "what": "Exchange of hydroxide, oxide or water for C₂H₅NO₂, to give Si(IV) with 2 × glycinate, at a net charge of 0", "ligand": {"name": "glycinate", "as_a_neutral_molecule": "C₂H₅NO₂", "SMILES_without_its_movable_protons,_and_with_its_donors_numbered": "[NH2:1]CC([O-:2])=[O:3]"}, "about": "An equilibrium in water at 25 °C and infinite dilution, of the sort that decides what wet etches, cleans and polishes dissolve and keep in solution. A complex here has one central atom, and is given in its lowest form found, with whatever number of bound waters that has. Ions and ligands are crossed to fill series, so many of these species would really precipitate, polymerise or react further, or form too slowly to be seen, and none of that is considered.", "series": ["Exchange of hydroxide, oxide or water for C₂H₅NO₂, to give M(IV) with 2 × glycinate, at a net charge of 0", "Exchange of hydroxide, oxide or water for L, with a charge of 0, to give Si(IV) with 2 × L, at a net charge of 0", "Exchange of hydroxide, oxide or water for C₂H₅NO₂, to give Si(IV) with n × glycinate, at a net charge of 0", "Exchange of hydroxide, oxide or water for C₂H₅NO₂, to give Si(IV) with 2 × glycinate, at a net charge of q"], "method": {"solvent": "There are two models of the water, both inside a continuum. The fuller one gives each solute 12 explicit outer waters, beyond any that are bound to its centre. The other has no outer waters. The continuum has no hydrogen bonds, and hydrates small or highly charged ions too weakly, so without outer waters a reaction that neutralises charge is often too favourable by many powers of ten.", "structures": "The learned potential OrbMol-v2, with a cheap continuum and corrections from DFT, searched the number of bound waters, the donors, the protons' places, the shape and the conformation. The lowest forms were then relaxed in B3LYP-D4 by PySCF, in C-PCM water with SMD's radii, with def2-SVP on H to F, def2-TZVP on heavier atoms (less the main groups' f functions), and diffuse functions on N, chalcogens and halogens. They were ranked by their free energy in ωB97M-V, the main method, less 8 kJ/mol for each bound water, which is our estimate of its gain from outer waters. The lowest was given outer waters, as were any close second and any likely form with one or two more bound waters, which may last only among outer ones. The lowest of those was then taken, by that method and the potential's vibrations, or by DFT's own where those were in doubt. It's used in every method. The model with no outer waters uses the form from which that cluster was begun, which needn't be its own lowest. Except under its clusters, a species is described below as it is with no outer waters.", "outer_waters": "The learned potential searched about 250 arrangements of the outer waters on that form, and B3LYP-D4 relaxed the whole of the likeliest cluster in which the solute keeps its protons and ligands. Its vibrations are from one-sided differences of DFT's forces, less the potential's estimate of their anharmonic error. A solute X has the chemical potential of X(H₂O)₁₂, less that of (H₂O)₁₂ at a twelfth of the liquid's concentration. One minimum so stands for the liquid's many arrangements. Bound waters may come off as it relaxes, which leaves more than 12 outer ones, and those further ones are subtracted at water's own chemical potential. The solute's conformation isn't searched again among the waters, so it may keep an inner hydrogen bond that they would really open. A free ligand, or an ion with only water's ligands, usually has the mean of two or three independent searches. Any CCSD(T) value with outer waters is ωB97M-V's, plus what CCSD(T) changes in the reaction without them, in which each proton is for this counted as H₃O⁺ less H₂O. There is none if a species has another form among the waters.", "free_energies": "All methods share the terms for nuclear motion: a rigid rotor with B3LYP-D4's unscaled harmonic vibrations, from differences of its forces, with Grimme's free-rotor entropy for modes under about 100 cm⁻¹. Small imaginary wavenumbers, which waters' nearly free turns often give, count as real. The terms include the spin's multiplicity and the symmetry number, which for a complex and its clusters is that of its donors on the nearest ideal polyhedron, halved if it's chiral and its ligand isn't. A linear complex has the whole molecule's, if that is larger. Other forms, conformers and orbital degeneracy aren't counted. Solutes are at 1 mol/L, and water is the pure liquid.", "energies": "Final energies are single points by PySCF, in the def2-TZVPD basis with density fitting, in SMD's continuum of water at 25 °C, with SMD18's radii for Br and I and at least 2 Å for each metal. Elements past Kr have def2's scalar-relativistic core potentials, and there is no other relativity, no spin–orbit coupling and no counterpoise correction. The second continuum is C-PCM, with 1.2 times the van der Waals radii (1.32 Å for H, and at least 2.4 Å for metals) and no surface tensions. The values in a vacuum are on the same structures. There most ions with two or more negative charges don't bind their last electrons, which only the basis holds in. CCSD(T) is a composite estimate of its basis limit in a vacuum, with ωB97M-V's solvation energy added: Hartree–Fock in quadruple zeta, MP2's correlation extrapolated from triple and quadruple zeta (both by PySCF), and Psi4's DLPNO-CCSD(T) less its local MP2 in triple zeta, with its normal cut-offs, but for a tight one on pairs and looser ones on triples. The bases are jun-cc-pV(n+d)Z for H, B to F and Al to Cl, cc-pwCVnZ for the d block, and aug-cc-pwCVnZ less its highest diffuse shell for the heavier p block, with core potentials from Cu on. The d block's outer cores and the heavier p block's d shells are correlated, and other cores are frozen. On 14 small reactions of ours, the local approximation was 0.014 eV (0.6% of their mean size) from canonical CCSD(T) on average, and at most 0.04 eV (3%), and bound every complex a little too weakly.", "water": "With outer waters, a water molecule's chemical potential is the step from (H₂O)₁₂ to (H₂O)₁₃, by the means of about 16 searches of each. Without them, it's that of one molecule in the continuum, at 55.34 mol/L.", "properties": "Charges, spins and Wiberg's bond orders are of ωB97M-V's orbitals in SMD, in intrinsic atomic orbitals that are built on the free atoms' Hartree–Fock orbitals. The frontier levels are that calculation's too, where the lowest empty one is often a diffuse state, and the dipole is about the centre of mass.", "tests": "Of 464 species that were searched again with twice the starts, 13 came out over 14 kJ/mol lower with outer waters, which is 2.5 powers of ten in a constant, and 13 as much higher. The largest fall was 25 kJ/mol. Of 925 searches of outer waters on ions that had several, 1 ended over 25 kJ/mol above their middle one, or the lower of two. Such a stray is left out, but wouldn't be noticed in a complex with a ligand, which nearly always has only one. In 189 reactions with no outer waters, ωB97M-V/def2-QZVPPD was 2.9 kJ/mol from the main method on average (4.2% of their free energies' mean size). In 189 reactions with no outer waters, ωB97M-V by Psi4 was 0.9 kJ/mol from the main method on average (1.3% of their free energies' mean size).", "runs": "The runs below include those on rival forms, whose warnings needn't apply to the forms that are used."}, "results": [{"model": "with 12 outer waters", "equation": "[Si(C₂H₄NO₂)(OH)₃] + C₂H₅NO₂ ⇌ [Si(C₂H₄NO₂)₂(OH)₂] + H₂O", "known_error": "We found too few measured constants of this sort to check it. As a rough guide, this is the check of our binding constants. Against 553 binding constants that were measured, or follow from measured constants, ωB97M-V's values with 12 outer waters were 2.5 powers of ten off on average (50% of their mean size), with a mean error of +1.8.", "scatter": "Independent searches of one solute's outer waters scatter by about 6 kJ/mol, which here is a standard deviation of about 1.5 in the value.", "log₁₀ K of exchange": {"ωB97M-V": 1.2, "PBE0-D3(BJ)": 1.0, "r²SCAN-D4": -0.5, "CCSD(T)": 0.9}, "agreement": "The 4 methods differ in sign, and span 1.7, or 142% of ωB97M-V's value. They share the structures and the model of the water, whose errors aren't in that spread."}, {"model": "with no outer waters", "equation": "[Si(C₂H₄NO₂)(OH)₃] + C₂H₅NO₂ ⇌ [Si(C₂H₄NO₂)₂(OH)₂] + H₂O", "known_error": "We found too few measured constants of this sort to check it. As a rough guide, this is the check of our binding constants. Against 553 binding constants that were measured, or follow from measured constants, ωB97M-V's values with no outer waters were 9.3 powers of ten off on average (185% of their mean size), with a mean error of +9.3.", "log₁₀ K of exchange": {"ωB97M-V": 1.5, "PBE0-D3(BJ)": 1.2, "r²SCAN-D4": 0.4, "LC-ωPBE-D3(BJ)": 2.4, "CCSD(T)": 1.2}, "agreement": "The 5 methods agree in sign, and span 2.0, or 133% of ωB97M-V's value. They share the structures and the model of the water, whose errors aren't in that spread.", "in_another_continuum": {"ωB97M-V in C-PCM": 2.9}}], "free_energy's_parts_kJ_per_mol": {"ωB97M-V energy in a vacuum": -141.0, "ωB97M-V SMD solvation": 109.6, "B3LYP-D4 nuclear motion, with spin and symmetry": 23.0, "total with no outer waters": -8.4, "ωB97M-V change to the model with outer waters": 1.6, "total with 12 outer waters": -6.8}, "species": [{"species": "[Si(C₂H₄NO₂)(OH)₃]", "spin": "singlet", "coordination_number": 5, "shape": "trigonal bipyramidal", "opposite_each_other": ["OH and amine N of C₂H₄NO₂"], "bonds_to_the_centre": [{"donor": "carboxyl O of C₂H₄NO₂", "B3LYP-D4_lengths_Å": [1.748], "ωB97M-V_bond_orders": [0.55]}, {"donor": "amine N of C₂H₄NO₂", "B3LYP-D4_lengths_Å": [2.018], "ωB97M-V_bond_orders": [0.39]}, {"donor": "OH", "B3LYP-D4_lengths_Å": [1.661, 1.665, 1.697], "ωB97M-V_bond_orders": [0.72, 0.71, 0.66]}], "ωB97M-V_charges_e": {"Si": 1.88, "C₂H₄NO₂": -0.32, "OH, on average": -0.52}, "most_positive_proton": {"on": "O", "ωB97M-V_charge_e": 0.414, "B3LYP-D4_bond_length_Å": 0.969}, "ωB97M-V_levels_eV": {"highest filled": -10.683, "lowest empty": 0.687}, "ωB97M-V_dipole_D": 6.44, "ωB97M-V_SMD_solvation_energy_kJ_per_mol": -95.1, "CCSD_T1_diagnostic": 0.0131, "B3LYP-D4_zero_point_energy_kJ_per_mol": 304.7, "symmetry_number": 1, "searched": {"relaxations by the learned potential": 704, "constitutions ranked by DFT": 51, "forms that DFT began to relax": 20}, "its_clusters_with_outer_waters": [{"hydrogen_bonds_given_to_the_outer_waters": 4, "hydrogen_bonds_taken_from_them": 5, "ωB97M-V_charge_on_them_e": -0.05, "B3LYP-D4_bonds_to_the_centre_Å": {"carboxyl O of C₂H₄NO₂": [1.754], "amine N of C₂H₄NO₂": [1.992], "OH": [1.657, 1.66, 1.709]}, "ωB97M-V_chemical_potential_less_that_with_no_outer_waters_kJ_per_mol": 0.8}]}, {"species": "C₂H₅NO₂", "spin": "singlet", "the_ligands'_movable_protons_are_on": {"amine N": 1}, "most_positive_proton": {"on": "N", "ωB97M-V_charge_e": 0.39, "B3LYP-D4_bond_length_Å": 1.029}, "ωB97M-V_most_negative_donor's_charge_e": -0.76, "ωB97M-V_levels_eV": {"highest filled": -9.966, "lowest empty": 1.012}, "ωB97M-V_dipole_D": 15.44, "ωB97M-V_SMD_solvation_energy_kJ_per_mol": -195.6, "CCSD_T1_diagnostic": 0.016, "B3LYP-D4_zero_point_energy_kJ_per_mol": 213.5, "symmetry_number": 1, "searched": {"relaxations by the learned potential": 264, "constitutions ranked by DFT": 4, "forms that DFT began to relax": 11}, "its_clusters_with_outer_waters": [{"hydrogen_bonds_given_to_the_outer_waters": 3, "hydrogen_bonds_taken_from_them": 3, "ωB97M-V_charge_on_them_e": -0.06, "ωB97M-V_chemical_potential_less_that_with_no_outer_waters_kJ_per_mol": -8.4}, {"hydrogen_bonds_given_to_the_outer_waters": 2, "hydrogen_bonds_taken_from_them": 3, "ωB97M-V_charge_on_them_e": -0.11, "ωB97M-V_chemical_potential_less_that_with_no_outer_waters_kJ_per_mol": -5.4}, {"hydrogen_bonds_given_to_the_outer_waters": 3, "hydrogen_bonds_taken_from_them": 5, "ωB97M-V_charge_on_them_e": -0.12, "ωB97M-V_chemical_potential_less_that_with_no_outer_waters_kJ_per_mol": -6.4}]}, {"species": "[Si(C₂H₄NO₂)₂(OH)₂]", "spin": "singlet", "coordination_number": 6, "shape": "octahedral", "opposite_each_other": ["OH and carboxyl O of C₂H₄NO₂", "OH and carboxyl O of C₂H₄NO₂", "amine N of C₂H₄NO₂ and amine N of C₂H₄NO₂"], "bonds_to_the_centre": [{"donor": "carboxyl O of C₂H₄NO₂", "B3LYP-D4_lengths_Å": [1.829, 1.845], "ωB97M-V_bond_orders": [0.47, 0.46]}, {"donor": "amine N of C₂H₄NO₂", "B3LYP-D4_lengths_Å": [1.943, 1.945], "ωB97M-V_bond_orders": [0.44, 0.44]}, {"donor": "OH", "B3LYP-D4_lengths_Å": [1.703, 1.707], "ωB97M-V_bond_orders": [0.63, 0.64]}], "ωB97M-V_charges_e": {"Si": 1.79, "C₂H₄NO₂, on average": -0.34, "OH, on average": -0.55}, "most_positive_proton": {"on": "O", "ωB97M-V_charge_e": 0.398, "B3LYP-D4_bond_length_Å": 0.967}, "ωB97M-V_levels_eV": {"highest filled": -10.473, "lowest empty": 0.779}, "ωB97M-V_dipole_D": 8.92, "ωB97M-V_SMD_solvation_energy_kJ_per_mol": -150.3, "CCSD_T1_diagnostic": 0.0141, "B3LYP-D4_zero_point_energy_kJ_per_mol": 457.8, "symmetry_number": 1.0, "searched": {"relaxations by the learned potential": 1056, "constitutions ranked by DFT": 86, "forms that DFT began to relax": 19}, "B3LYP-D4_harmonic_wavenumbers_cm⁻¹": "48 75 86 100 169 213 242 292 296 310 325 328 355 365 390 430 482 501 525 550 554 608 618 706 725 736 753 765 788 910 924 943 946 961 970 1065 1067 1169 1173 1185 1196 1320 1322 1337 1341 1369 1372 1423 1426 1578 1580 1708 1723 3099 3099 3163 3164 3476 3477 3536 3537 3821 3827", "B3LYP-D4_atoms_Å": "Si 0.000 0.000 0.000; N -0.149 -1.563 -1.146; C -1.113 -1.341 -2.247; C -1.934 -0.102 -1.929; O -1.507 0.569 -0.900; O -2.904 0.226 -2.605; H -0.442 -2.357 -0.569; H 0.774 -1.807 -1.517; H -0.575 -1.163 -3.188; H -1.777 -2.204 -2.384; N 0.046 1.802 0.731; C 0.573 2.772 -0.254; C 1.188 2.001 -1.411; O 1.804 2.563 -2.311; O 0.986 0.718 -1.363; H -0.887 2.080 1.047; H 0.636 1.788 1.568; H -0.244 3.390 -0.651; H 1.325 3.436 0.193; O -0.957 -0.619 1.271; O 1.456 -0.516 0.718; H -1.909 -0.483 1.177; H 1.317 -0.996 1.546", "its_clusters_with_outer_waters": [{"hydrogen_bonds_given_to_the_outer_waters": 4, "hydrogen_bonds_taken_from_them": 5, "ωB97M-V_charge_on_them_e": -0.14, "B3LYP-D4_bonds_to_the_centre_Å": {"carboxyl O of C₂H₄NO₂": [1.825, 1.845], "amine N of C₂H₄NO₂": [1.929, 1.93], "OH": [1.713, 1.715]}, "ωB97M-V_chemical_potential_less_that_with_no_outer_waters_kJ_per_mol": -13.4}], "the_first_cluster's_B3LYP-D4_atoms_Å": "Si 0.000 0.000 0.000; N 0.011 -1.722 -0.872; C -0.951 -1.778 -1.991; C -1.849 -0.558 -1.917; O -1.479 0.330 -1.052; O -2.846 -0.438 -2.633; H -0.203 -2.448 -0.184; H 0.971 -1.915 -1.220; H -0.418 -1.753 -2.953; H -1.562 -2.690 -1.960; N -0.037 1.881 0.427; C 0.298 2.690 -0.761; C 1.095 1.803 -1.697; O 1.739 2.238 -2.653; O 1.031 0.543 -1.405; H -0.933 2.172 0.849; H 0.685 2.071 1.146; H -0.618 3.003 -1.283; H 0.875 3.586 -0.499; O -1.022 -0.451 1.302; O 1.435 -0.365 0.861; H -1.972 -0.196 1.200; H 1.309 -0.551 1.802; O -4.798 0.864 -1.150; H -5.648 0.444 -1.352; H -4.155 0.454 -1.774; O -3.669 0.242 1.292; H -4.024 -0.595 1.674; H -4.129 0.393 0.432; O 2.276 2.734 2.004; H 2.222 2.229 2.851; H 2.899 2.230 1.433; O 2.637 -2.156 -2.029; H 2.818 -1.372 -2.602; H 3.286 -2.092 -1.313; O 1.619 5.356 1.590; H 2.252 5.907 2.073; H 1.903 4.428 1.774; O -4.297 -2.225 2.358; H -3.366 -2.560 2.350; H -4.553 -2.210 3.293; O 3.739 0.967 0.407; H 2.920 0.417 0.499; H 3.784 1.197 -0.533; O -2.345 2.491 2.283; H -1.768 2.045 2.934; H -2.918 1.759 1.966; O -1.650 -2.971 2.105; H -1.312 -2.077 1.848; H -1.188 -3.192 2.927; O 3.058 -0.003 -3.731; H 2.635 0.817 -3.386; H 3.987 0.232 -3.876; O 1.925 1.290 4.312; H 0.997 0.985 4.148; H 2.460 0.482 4.330; O -0.661 0.658 3.748; H -0.756 0.169 2.889; H -1.139 0.128 4.403"}], "run_times": ["a search by a learned potential (OrbMol-v2, with a cheap continuum), with single points by B3LYP-D4 in C-PCM water in PySCF, 5 runs (3 to 22 atoms): 18 to 406 s each on 8 vCPUs (AMD EPYC, Intel Xeon).", "relaxation of the likeliest forms by B3LYP-D4 in C-PCM water, in PySCF, 7 runs (19 to 26 atoms): 64 to 706 s each on 8 vCPUs (AMD EPYC, Intel Xeon).", "a search by a learned potential (OrbMol-v2, with a cheap continuum), with single points and forces by B3LYP-D4 in C-PCM water in PySCF, 2 runs (22 atoms): 310 to 488 s each on 8 vCPUs (AMD EPYC).", "relaxation of the likeliest forms by B3LYP-D4 in C-PCM water, in PySCF, 3 runs (3 to 10 atoms): 17 to 198 s each on 4 vCPUs (AMD EPYC).", "vibrations by B3LYP-D4 in C-PCM water, in PySCF, 2 runs (3 to 10 atoms): 5 to 87 s each on 4 vCPUs (AMD EPYC).", "def2-TZVPD single points in PySCF, in four functionals in SMD water, and in ωB97M-V also in C-PCM and a vacuum, 10 runs (3 to 23 atoms): 11 to 881 s each on 4 vCPUs (AMD EPYC, Intel Xeon).", "vibrations by B3LYP-D4 in C-PCM water, in PySCF, 2 runs (16 to 23 atoms): 159 to 612 s each on 16 vCPUs (AMD EPYC, Intel Xeon).", "a search for forms with more bound waters by a learned potential (OrbMol-v2, with a cheap continuum), with single points by B3LYP-D4 in C-PCM water in PySCF (19 atoms): 38 s on 8 vCPUs (Intel Xeon).", "a search of outer waters by a learned potential (OrbMol-v2, with a cheap continuum), 5 runs (46 to 59 atoms): 730 to 1,175 s each on 32 vCPUs (AMD EPYC, Intel Xeon).", "relaxation with outer waters by B3LYP-D4 in C-PCM water, in PySCF, 5 runs (46 to 59 atoms): 357 to 1,167 s each on 16 vCPUs (AMD EPYC, Intel Xeon).", "vibrations with outer waters by B3LYP-D4 in C-PCM water, in PySCF, 8 runs (46 to 59 atoms): 1,447 to 2,392 s each on 32 vCPUs (AMD EPYC).", "def2-TZVPD single points in PySCF, in three functionals in SMD water, 4 runs (46 to 52 atoms): 569 to 870 s each on 16 vCPUs (AMD EPYC).", "a search by a learned potential (OrbMol-v2, with a cheap continuum), with single points by B3LYP-D4 in C-PCM water in PySCF, 2 runs (29 atoms): 334 to 458 s each on 16 vCPUs (AMD EPYC, Intel Xeon).", "a search by a learned potential (OrbMol-v2, with a cheap continuum), with single points and forces by B3LYP-D4 in C-PCM water in PySCF, 2 runs (29 atoms): 667 to 747 s each on 16 vCPUs (AMD EPYC, Intel Xeon).", "def2-TZVPD single points in PySCF, in four functionals in SMD water, and in ωB97M-V also in C-PCM and a vacuum, 2 runs (26 atoms): 587 to 720 s each on 8 vCPUs (AMD EPYC).", "def2-TZVPD single points in PySCF, in three functionals in SMD water (59 atoms): 870 s on 32 vCPUs (AMD EPYC)."]}